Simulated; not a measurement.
{"formula": "CsSnSe3", "space_group": "P-1", "property": "electric field gradients and quadrupole couplings", "method": {"name": "r²SCAN+rVV10", "program": "dft", "known_error": "In our tests on 74 crystals, 83 quadrupole couplings of various elements lay typically 10% from the measured ones, and within 25% four times in five, though small ones can be far off."}, "notes": ["The gradients are for atoms at rest. Vzz is the tensor's principal value of largest size. A coupling is the size of eQVzz/h, for the isotope's tabulated quadrupole moment Q (Stone, IAEA, INDC(NDS)-0833, 2021). A site's number counts its element's sites in the structure's order.", "Spin–orbit coupling is left out, which can move the gradients at and beside Sn. In our tests it moved some heavy elements' by next to nothing, and Bi's in Bi₂Se₃ by over half.", "The remaining notes are on the crystal's structure and ground state.", "The gap in r²SCAN+rVV10 is typically 20 to 30% too narrow, by our tests."], "caution": "Some of these results are doubtful; see the notes after them.", "values": {"sites": {"Cs": {"Vzz_1e21_V_per_m2": 4.5, "asymmetry": 0.53, "Vzz_axis": "at 64° to its shortest bond (to Se)", "isotope": "133Cs", "quadrupole_coupling_size_MHz": 0.374, "highest_NQR_line_MHz": 0.078}, "Sn": {"Vzz_1e21_V_per_m2": -6.05, "asymmetry": 0.62}, "Se1": {"Vzz_1e21_V_per_m2": -48.1, "asymmetry": 0.98}, "Se2": {"Vzz_1e21_V_per_m2": 26.0, "asymmetry": 0.99}, "Se3": {"Vzz_1e21_V_per_m2": 26.4, "asymmetry": 0.96}}}, "structure": {"cell": {"a": 7.13, "b": 7.112, "c": 8.08, "alpha": 93.55, "beta": 115.83, "gamma": 109.27}, "sites": [["Cs", "2i", 0.231, 0.1892, 0.3693], ["Sn", "2i", 0.2236, 0.5143, 0.9271], ["Se", "2i", 0.1851, 0.6228, 0.6148], ["Se", "2i", 0.228, 0.6986, 0.2115], ["Se", "2i", 0.3358, 0.2091, 0.9476]], "relaxed_in": "r²SCAN+rVV10", "starting_structure": "a calculated one from the Materials Project"}, "ground_state": {"method": "r²SCAN+rVV10", "program": "dft", "energy_above_hull_meV_per_atom": 0, "magnetic_order": "none"}, "notes_on_the_results": {"notes": ["Where the asymmetry is near 1, Vzz's sign and axis say little."]}, "run_times": {"this_property": ["r²SCAN+rVV10 single point with electric field gradients (10 atoms, 144 k-points): 14 s on 16 vCPUs (AMD EPYC)."]}}